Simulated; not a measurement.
{"formula": "SiAs2", "space_group": "Pnma", "property": "electric field gradients and quadrupole couplings", "method": {"name": "r²SCAN+rVV10", "program": "dft", "known_error": "In our tests on 74 crystals, 83 quadrupole couplings of various elements lay typically 10% from the measured ones, and within 25% four times in five, though small ones can be far off."}, "notes": ["The gradients are for atoms at rest. Vzz is the tensor's principal value of largest size. A coupling is the size of eQVzz/h, for the isotope's tabulated quadrupole moment Q (Stone, IAEA, INDC(NDS)-0833, 2021). A site's number counts its element's sites in the structure's order."], "caution": "The crystal's structure or ground state is in some doubt; see the notes after the results.", "structure": {"cell": {"a": 6.855, "b": 3.66, "c": 11.218}, "sites": [["Si", "4c", 0.1464, 0.25, 0.0572], ["As", "4c", 0.0243, 0.25, 0.855], ["As", "4c", 0.4915, 0.25, 0.0759]], "relaxed_in": "r²SCAN+rVV10", "starting_structure": "a calculated one from the Alexandria database"}, "values": {"sites": {"Si": {"Vzz_1e21_V_per_m2": -0.74, "asymmetry": 0.79}, "As1": {"Vzz_1e21_V_per_m2": -8.32, "asymmetry": 0.12, "Vzz_axis": "at 54° to its shortest bond (to Si)", "isotope": "75As", "quadrupole_coupling_size_MHz": 62.6, "highest_NQR_line_MHz": 31.4}, "As2": {"Vzz_1e21_V_per_m2": -14.4, "asymmetry": 0.51, "Vzz_axis": "at 27° to its shortest bond (to Si)", "isotope": "75As", "quadrupole_coupling_size_MHz": 108, "highest_NQR_line_MHz": 56.6}}}, "ground_state": {"method": "r²SCAN+rVV10", "program": "dft", "energy_above_hull_meV_per_atom": 87, "magnetic_order": "none"}, "notes_on_the_results": {"notes": ["By Löwdin's projections, As1's p orbital along the axis of Vzz holds 1.30 electrons, and the two across it 1.10 each on average; As2's p orbital along the axis of Vzz holds 1.25 electrons, and the two across it 1.00 each on average. These counts move charge from anions to cations, so they compare only between sites with like neighbours, and to about 0.03 electron. In our tests such counts followed large changes of a gradient, but not always those of about 10%.", "The remaining notes are on the crystal's structure and ground state.", "The crystal lies 87 meV per atom above another structure of this formula, one from the Materials Project in space group Pbam.", "At its size, the gap in r²SCAN+rVV10 is typically 20 to 40% too narrow, by our tests, and can be under half the real one."]}, "run_times": {"this_property": ["r²SCAN+rVV10 single point with electric field gradients (12 atoms, 150 k-points): 31 s on 4 vCPUs (Intel Xeon).", "r²SCAN+rVV10 single point (12 atoms, 150 k-points): 36 s on 4 vCPUs (Intel Xeon).", "Together these used 4.5 vCPU-minutes."]}}